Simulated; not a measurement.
{"formula": "ScTi3", "space_group": "Pmmn", "property": "plasma frequency and Fermi velocity", "method": {"name": "r²SCAN", "program": "The DFT code and BoltzTraP2 26.3.1", "known_error": "In our tests on 28 metals, its plasma frequencies missed the measured ones by 13% in the median and were mostly too high, most of all in the magnets Fe and FeSn, at 1.7 and 2.6 times the measured."}, "notes": ["BoltzTraP2 interpolated the bands from 246 irreducible k-points. The sums over the Fermi surface are at 300 K, without spin–orbit coupling. The plasma frequency is Drude's, unscreened. All electrons are taken to have one mean free path λ, which isn't calculated. Correlations that make electrons heavier are left out.", "These are the figures of the magnetic order that is given, and can change much with that order."], "caution": "The crystal's structure or ground state is in some doubt; see the notes after the results.", "structure": {"origin_choice": 2, "cell": {"a": 4.751, "b": 6.068, "c": 5.266}, "sites": [["Sc", "2a", 0.25, 0.25, 0.158], ["Ti", "2b", 0.25, 0.75, 0.1889], ["Ti", "4e", 0.25, 0.0046, 0.6611]], "relaxed_in": "r²SCAN", "starting_structure": "a calculated one from the Open Quantum Materials Database"}, "values": {"plasma_frequency_eV": 2.61, "rms_fermi_velocity_1e5_m_per_s": 2.38, "resistivity_times_mean_free_path_1e-16_ohm_m2": 18.4, "lowest_plasma_frequency_eV": 2.38, "highest_plasma_frequency_eV": 2.76, "resistivity_times_mean_free_path_along_best_axis_1e-16_ohm_m2": 17.7, "resistivity_times_mean_free_path_along_worst_axis_1e-16_ohm_m2": 19.7}, "ground_state": {"method": "r²SCAN", "program": "dft", "energy_above_hull_meV_per_atom": 72, "magnetic_order": "antiferromagnetic"}, "notes_on_the_results": {"notes": ["The plasma frequency is 2.76 eV along c, 2.68 along b and 2.38 along a, with a root mean square of 2.61. On their own k-mesh, these sums have 0.88 states per eV and atom at the Fermi level.", "The resistivity times λ is 17.7 × 10⁻¹⁶ Ω m² along b, 17.9 along c and 19.7 along a, with a harmonic mean of 18.4.", "The remaining notes are on the crystal's structure and ground state.", "DFT often gives a metal weak moments that the real one lacks, so this one's may not be real."]}, "run_times": {"this_property": ["r²SCAN single point with band energies, 3 runs (8 atoms, 588 k-points, spin-polarised): from 25 s (bands at 246 k-points) to 28 s (bands at 320 k-points) on 16 vCPUs (AMD EPYC), summing to 81 s.", "BoltzTraP2, band interpolation and Boltzmann transport, 2 runs (8 atoms, 24 bands): 5 s (96 irreducible k-points) and 5 s (246 irreducible k-points) on 4 vCPUs (Intel Xeon).", "Together these used 22 vCPU-minutes."]}}